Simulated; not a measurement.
{"formula": "La4IrPTe2", "space_group": "P2/m", "property": "orbital make-up of the electronic states", "method": {"name": "r²SCAN+rVV10, with Löwdin's projections of the states", "program": "our DFT code", "known_error": "In our tests on 61 crystals, our DFT code and VASP agreed within 0.05 eV on a centre and 1 point on a share nine times in ten, but another choice of orbitals often changes a share by 10 to 60% of itself, and typically moves a centre by 0.1 eV, or by 0.3 for an early metal's d and 0.7 for a metal's p."}, "notes": ["Our DFT code projects the states on free atoms' orbitals, made orthogonal by Löwdin's method, and our own script averages over energy, so counts and shares are approximate.", "A shell's centre is the mean energy of the middle 80% of its filled states, over all its element's atoms, and its marks are the means around their 10% and 90% points. Its count includes its share of the bonds, so a formally empty shell has one too.", "Energies are from the Fermi level, and states are counted down to −12 eV, or −17 for La 5d, P 3p, Te 5s and Te 5p. A shell may have gaps between its marks, so its centre is a mean and needn't be a level. Weight in a distant band can pull a mark far out, and the centre too.", "Densities of states are of both spins, and are converged to about 5%, except beside narrow peaks and in dips. Those at the Fermi level are averaged over about 0.1 eV, so beside a steep edge they take in its tail.", "The rest of the states lies in shells that aren't named, such as most elements' outer s, or in no orbital, as between the atoms. Most metals' empty p shells aren't projected on, so their neighbours' counts and shares take in part of that weight.", "The d shell of La is wide enough to take in part of the neighbours' states, so its weight in the filled states and at the Fermi level can be too high.", "The f shell of La is empty in the free atom, so its count is mixed in from other states, and its weight in the filled states and at the Fermi level depends much on the projection.", "These states are calculated without spin–orbit coupling, which would split Ir 5d and Te 5p."], "values": {"filled_shells": {"La 5d": {"electrons_per_atom": 2.0, "centre_eV": null, "lower_mark_eV": null, "upper_mark_eV": -0.3}, "La 4f": {"electrons_per_atom": 0.2, "centre_eV": -2.35, "lower_mark_eV": -3.8, "upper_mark_eV": -0.7}, "Ir 5d": {"electrons_per_atom": 8.0, "centre_eV": -2.73, "lower_mark_eV": -3.3, "upper_mark_eV": -2.1}, "P 3p": {"electrons_per_atom": 3.8, "centre_eV": -2.57, "lower_mark_eV": -3.5, "upper_mark_eV": -2.0}, "Te 5s": {"electrons_per_atom": 1.6, "centre_eV": -11.64, "lower_mark_eV": -11.8, "upper_mark_eV": -11.3}, "Te 5p": {"electrons_per_atom": 4.5, "centre_eV": -3.3, "lower_mark_eV": -4.3, "upper_mark_eV": -2.1}}, "states_at_the_fermi_level_per_eV_per_atom": 0.74, "mean_states_per_eV_per_atom_in_ranges_from_the_fermi_level": {"−1.5 to 0 eV": 0.17, "−0.3 to 0 eV": 0.54, "0 to 0.3 eV": 0.82, "0 to 1.5 eV": 0.74}, "shares_at_the_fermi_level_percent": {"La 5d": 72, "La 4f": 6, "Ir 5d": 3, "Te 5p": 3, "P 3p": 2, "the rest": 13}, "states_at_the_fermi_level_per_eV_per_atom_of_its_element": {"La 5d": 1.07, "La 4f": 0.092, "Ir 5d": 0.19, "P 3p": 0.12, "Te 5s": 0.01, "Te 5p": 0.089}}, "structure": {"cell": {"a": 7.527, "b": 4.342, "c": 7.842, "beta": 107.46}, "sites": [["La", "2m", 0.2471, 0, 0.7917], ["La", "2n", 0.2385, 0.5, 0.2162], ["Ir", "1a", 0, 0, 0], ["P", "1e", 0.5, 0.5, 0], ["Te", "1f", 0, 0.5, 0.5], ["Te", "1g", 0.5, 0, 0.5]], "relaxed_in": "r²SCAN+rVV10", "starting_structure": "a calculated one from the Alexandria database"}, "ground_state": {"method": "r²SCAN+rVV10", "program": "our DFT code", "energy_above_hull_meV_per_atom": 35, "magnetic_order": "none"}, "notes_on_the_results": {"notes": ["Part of La 5d lies far down, among the s bands, which pull its lower mark down to −6.7 eV, and can pull its centre too, which comes out at −2.87 eV, so neither is given as a value.", "Within 1.5 eV of the Fermi level the density of states, per eV and atom and averaged over about 0.1 eV, is highest (1.18) at the upper end of that range. Unaveraged, it is under 0.002, as in a gap or a very light band, from about −1.67 to −0.77 eV."]}, "run_times": {"this_property": ["Our DFT code, r²SCAN+rVV10 single point with density of states (8 atoms, 200 k-points, 1,215-point k-mesh for the density of states): 37 s on 16 vCPUs (AMD EPYC)."]}}